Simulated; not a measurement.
{"formula": "Ni0.875Zn0.125TiO3", "space_group": "R-3", "property": "random alloy", "of": {"alloy": "Ni1-xZnxTiO3", "x": 0.125}, "method": {"name": "r²SCAN+U (U = 2.4 eV on Ni and 1.4 eV on Ti) on a special quasirandom cell of 80 atoms, at 0 K and without the entropy of mixing; the gap is HSE06's without spin–orbit coupling, from that cell's highest filled level to its lowest empty one", "program": "The DFT code, and icet 4.0 for the arrangement", "known_error": "In our tests on 44 magnetic insulators of 3d metals, HSE06 missed the measured gap, mostly an edge of absorption, by 0.7 eV on average, and was usually too wide."}, "notes": ["The gap is that of one small arrangement, whose outermost levels may lie on a few atoms, so it can differ in a larger cell.", "In our tests two codes' mixing energies differed by up to 1.3 meV per atom, which here would be 0.06 eV in the interaction parameter.", "r²SCAN+U can choose the wrong magnetic order for an end member, or give one to a crystal that really has none.", "The cell holds only 2 Zn atoms, so it is a rough stand-in for a random alloy.", "The distances are means over each shared site's 6 nearest atoms.", "The formation energy is relative to Ni's fitted energy, hcp Zn, Ti's fitted energy and O₂'s fitted energy.", "The TiO₂ on the hull lies 8 meV per atom below its usual form, which is in space group P4_2/mnm (COD 9001681)."], "structure": {"cell": {"a": 5.047, "c": 13.804}, "sites": [[{"Ni": 0.875, "Zn": 0.125}, "6c", 0, 0, 0.1483], ["Ti", "6c", 0, 0, 0.3557], ["O", "18f", 0.0163, 0.7018, 0.2535]], "relaxed_in": "r²SCAN+U", "starting_structure": "one between the relaxed NiTiO3 and ZnTiO3, both begun in the structure of NiTiO3, which is a measured one from the Crystallography Open Database"}, "values": {"band_gap_eV": 4.33, "mixing_energy_meV_per_atom": 0.3, "interaction_parameter_eV_per_shared_site": 0.013, "formation_energy_eV_per_atom": -2.505, "net_spin_moment_μB_per_atom": 0.0, "mean_sizes_of_spin_moments_in_atomic_spheres_μB": {"Ni": 1.69}, "density_g_per_cm3": 5.09, "volume_Å3_per_atom": 10.15, "volume_above_vegards_law_percent": 0.0, "mean_nearest_neighbour_distances_Å": {"Ni–O": 2.08, "Zn–O": 2.11}}, "ground_state": {"method": "r²SCAN+U", "program": "dft", "energy_above_hull_meV_per_atom": 5}, "notes_on_the_results": {"notes": ["Among measured and predicted phases the hull is of NiTiO3 (R-3), ZnNiTiO4 (P4_122) and TiO2 (I4_1/amd), and lies 5 meV per atom below the end members in this structure, from which the mixing energy is taken.", "The cell's spins were started in the antiferromagnetic order that was found for NiTiO3. No other start was tried, so a lower state may exist, and a real alloy's spins may be disordered. The mixing energy is taken from each end member's own lowest state, which for ZnTiO3 has no moments.", "The search for the arrangement kept half of the Zn atoms on the sites of each direction of spin, as a random alloy has them on average.", "The structure is the supercell's average, in NiTiO3's symmetry, and the atoms lie up to 0.11 Å from its sites. A learned potential took the relaxation's first steps, and DFT finished it."]}, "run_times": {"this_property": ["r²SCAN+U single point, 8 runs: from 5 s (10 atoms, 98 k-points, spin-polarised) to 11 s (20 atoms, 49 k-points, spin-polarised, light settings) on 4 vCPUs, summing to 67 s.", "r²SCAN+U single point, 8 runs (spin-polarised): from 6 s (20 atoms, 64 k-points, light settings) to 4.4 min (80 atoms, 60 k-points) on 16 vCPUs, summing to 5.3 min.", "r²SCAN+U relaxation (10 atoms, 98 k-points, spin-polarised, 7 steps): 17 s on 4 vCPUs (Intel Xeon Platinum 8488C).", "r²SCAN+U relaxation (80 atoms, 3×3×3 k-mesh, spin-polarised, 5 steps): 4.9 min on 16 vCPUs (Intel Xeon).", "r²SCAN+U single point with band energies, 4 runs (spin-polarised): from 12 s (20 atoms, 256 k-points, bands at 46 k-points) to 13 min (80 atoms, 60 k-points, bands at 38 k-points) on 16 vCPUs, summing to 32 min.", "r²SCAN+U single point with band energies, 2 runs (20 atoms, 256 k-points, spin-polarised): 3 s (bands at 31 k-points) and 3 s (bands at 30 k-points) on one H100 GPU.", "The learned potential PET-MAD, first guess at the structure, which DFT may not use (10 atoms): 7 s on 4 vCPUs (AMD EPYC).", "r²SCAN+U single point, 2 runs (10 atoms): 12 s (98 k-points, spin-polarised) and 14 s (432 k-points) on 4 vCPUs (Intel Xeon).", "r²SCAN+U relaxation (10 atoms, 98 k-points, 6 steps): 14 s on 4 vCPUs (Intel Xeon).", "r²SCAN+U single point with band energies, 3 runs (10 atoms, 432 k-points): from 15 s (bands at 91 k-points) to 20 s (bands at 45 k-points) on 4 vCPUs (Intel Xeon), summing to 53 s.", "The learned potential PET-OMat, relaxations of the shaken end members, with the choice of their supercell (80 atoms): 31 s on 4 vCPUs (AMD EPYC).", "icet and the learned potential PET-OMat, search for a special quasirandom structure, and its relaxation to start DFT from, 2 runs (80 atoms): 26 to 37 s each on 4 vCPUs (AMD EPYC).", "HSE06 single point with band energies (80 atoms, 8 k-points, bands at 3 k-points, spin-polarised): 12 min on 32 vCPUs (Intel Xeon).", "Together these used 18 vCPU-hours and 6 s of an H100.", "Its runs, timed or not, include those on its pure end members."]}}